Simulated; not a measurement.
{"formula": "Hf2Ta4C3As3", "space_group": "C2/c", "property": "plasma frequency and Fermi velocity", "method": {"name": "r²SCAN", "program": "The DFT code and BoltzTraP2 26.3.1", "known_error": "In our tests on 28 metals, its plasma frequencies missed the measured ones by 13% in the median and were mostly too high, most of all in the magnets Fe and FeSn, at 1.7 and 2.6 times the measured."}, "notes": ["BoltzTraP2 interpolated the bands from 448 irreducible k-points. The sums over the Fermi surface are at 300 K, without spin–orbit coupling. The plasma frequency is Drude's, unscreened. All electrons are taken to have one mean free path λ, which isn't calculated. Correlations that make electrons heavier are left out."], "values": {"plasma_frequency_eV": 3.26, "rms_fermi_velocity_1e5_m_per_s": 5.26, "resistivity_times_mean_free_path_1e-16_ohm_m2": 25.7, "lowest_plasma_frequency_eV": 2.82, "highest_plasma_frequency_eV": 3.46, "resistivity_times_mean_free_path_along_best_axis_1e-16_ohm_m2": 22.8, "resistivity_times_mean_free_path_along_worst_axis_1e-16_ohm_m2": 33.3}, "structure": {"cell": {"a": 10.071, "b": 5.821, "c": 12.44, "beta": 105.65}, "sites": [["Hf", "8f", 0.0485, 0.0823, 0.8983], ["Ta", "8f", 0.1143, 0.4153, 0.093], ["Ta", "8f", 0.2197, 0.4176, 0.4071], ["C", "4c", 0.25, 0.25, 0], ["C", "8f", 0.0836, 0.2507, 0.5], ["As", "4e", 0, 0.5733, 0.25], ["As", "8f", 0.1719, 0.0889, 0.2501]], "relaxed_in": "r²SCAN", "starting_structure": "a calculated one from the Open Quantum Materials Database"}, "ground_state": {"method": "r²SCAN", "program": "dft", "energy_above_hull_meV_per_atom": 0, "magnetic_order": "none"}, "notes_on_the_results": {"notes": ["The plasma frequency is 3.46 eV at 5° from a, 3.45 along b and 2.82 at 5° from the normal to the ab plane, with a root mean square of 3.26. On their own k-mesh, these sums have 0.21 states per eV and atom at the Fermi level.", "The resistivity times λ is 22.8 × 10⁻¹⁶ Ω m² at 6° from a, 23.3 along b and 33.3 at 6° from the normal to the ab plane, with a harmonic mean of 25.7."]}, "run_times": {"this_property": ["r²SCAN single point with band energies, 5 runs (24 atoms, 144 k-points): from 25 s (bands at 72 k-points) to 1.8 min (bands at 448 k-points) on 16 vCPUs (AMD EPYC), summing to 5.5 min.", "BoltzTraP2, band interpolation and Boltzmann transport, 3 runs (24 atoms, 10 bands): from 4 s (72 irreducible k-points) to 5 s (448 irreducible k-points) on 4 vCPUs (AMD EPYC), summing to 14 s.", "Together these used 88 vCPU-minutes."]}}